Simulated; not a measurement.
{"formula": "InSb", "space_group": "F-43m", "property": "the elastic constants, and the bulk, shear and Young's moduli", "method": {"name": "small strains, starting from the crystal as relaxed in SCAN", "program": "VASP 6.6.1", "run_in": "SCAN", "as_run": ["VASP strained the relaxed crystal, in SCAN."], "in_general": "The cell is strained slightly along each independent direction, its atoms are relaxed, and the elastic constants are read from the stresses, in the ground state's own method and magnetic order. The moduli are Hill's means for a dense polycrystal at 0 K. They say how a perfect crystal gives at first, and nothing of when it yields or breaks. Our DFT code, VASP or ABINIT gives the forces and stresses, and our own scripts fit the constants to them. Outside our DFT code they also relax the atoms, and they correct VASP's stress for its cutoff."}, "notes": ["VASP strained the relaxed crystal, in SCAN."], "structure": {"cell": {"a": 6.528}, "sites": [["In", "4a", 0, 0, 0], ["Sb", "4c", 0.25, 0.25, 0.25]], "relaxed_in": "SCAN", "starting_structure": "a measured one from the Crystallography Open Database"}, "values": {"bulk_modulus_in_GPa": 43, "shear_modulus_in_GPa": 22, "Young's_modulus_in_GPa": 57}, "notes_on_the_results": {"notes": ["Elastic constants in GPa (atoms relaxed under strains of about 2%): C₁₁ = 62.7, C₁₂ = 33.7, C₄₄ = 29.6.", "A polycrystal, by Hill's mean: bulk modulus 43.3 GPa, shear modulus 22.3 GPa, Young's modulus 57.0 GPa, Poisson's ratio 0.28."]}, "run_times": {"this_calculation": ["The learned potential PET-OMat, finite-difference Hessian to precondition DFT's relaxation, 2 runs (2 atoms): 14 s each on 4 vCPUs (AMD EPYC).", "VASP, SCAN relaxation in a fixed cell for the elastic constants, 2 runs (2 atoms, 18×18×18 k-mesh): 13 min (2 steps) and 17 min (3 steps) on 16 vCPUs (AMD EPYC).", "Together these used 8.0 vCPU-hours."]}}